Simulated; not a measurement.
{"formula": "Pd3Se2", "space_group": "R32", "property": "phonon-limited electrical resistivity", "method": {"name": "Harmonic phonons and their coupling to the electrons by linear response in r²SCAN, without spin–orbit coupling, and then the Boltzmann equation, whose result our own script scales to the converged plasma energy", "program": "dft", "known_error": "In our tests it gave 0.35 to 1.6 times the measured resistivities of 37 compounds, and typically 0.85 times."}, "notes": ["The mesh of phonons stands for a supercell 14 Å wide. The electrons' smearing of 0.4 eV, with which the phonons were calculated, can hide a weak charge-density wave. For the sums over the Fermi surface, the phonons and their coupling were interpolated onto a much denser mesh.", "The resistivity that is given without an axis is the inverse of the conductivity's mean over directions, the mean free path is a mean too, and the plasma energy a root mean square.", "In our tests on 20 superconductors, λ in r²SCAN was typically 1.5 times the value inferred from experiment."], "caution": "Some of these results are doubtful; see the notes after them.", "structure": {"cell": {"a": 6.458, "c": 7.854}, "sites": [["Pd", "9d", 0.2504, 0, 0], ["Se", "6c", 0, 0, 0.2528]], "relaxed_in": "r²SCAN", "starting_structure": "a calculated one from the Open Quantum Materials Database"}, "values": {"resistivity_300K_microohm_cm": 26, "resistivity_by_axis_300K_microohm_cm": {"a": 26, "c": 26}, "resistivity_rise_300K_percent_per_K": 0.36, "resistivity_77K_microohm_cm": 4.3, "resistivity_of_8nm_wire_along_best_of_three_axes_300K_microohm_cm": 45, "current_weighted_mean_free_path_300K_nm": 9.1, "drude_lifetime_300K_fs": 16, "electronic_thermal_conductivity_by_wiedemann_franz_300K_W_per_m_K": 28, "plasma_energy_eV": 3.4, "plasma_energy_by_axis_eV": {"a": 3.4, "c": 3.5}, "root_mean_square_fermi_speed_1e6_m_per_s": 0.48, "states_of_both_spins_at_fermi_level_per_eV_per_atom": 0.37, "electron_phonon_coupling_lambda": 0.25, "transport_electron_phonon_coupling": 0.26, "phonon_energy_below_which_half_of_the_transport_coupling_lies_meV": 15, "phonon_energy_below_which_half_of_the_resistivity_at_77K_lies_meV": 13}, "ground_state": {"method": "r²SCAN", "program": "dft", "energy_above_hull_meV_per_atom": 16, "magnetic_order": "none"}, "notes_on_the_results": {"notes": ["In μΩ cm, the resistivity is 1207 times the transport coupling, λ_tr, over the square of the plasma energy in eV, times 0.96 for how fully 300 K excites the phonons, and times 0.99 for the rest: the current favours the states that scatter least, and the bands change within kT of the Fermi level. The rise with temperature and the value at 77 K are by Ziman's formula, which at 77 K lay 10 to 80% above the full Boltzmann equation in our tests.", "The wire is a square one along c, the best of three directions at right angles, whose walls scatter every electron diffusely. Wires in other directions may differ: in our two tests on cubic metals, they gave up to 7% more in NiAl, and about twice as much in ReO₃.", "The mean free path isn't scaled to the converged plasma energy, and its convergence with the mesh for the Fermi surface wasn't checked. With an eighth of the points on the mesh for the Fermi surface, the resistivity comes out within 1%, and the wire's differs by under 1%. The full mesh's density of states is within 3% of the converged one. The phonons' own mesh wasn't refined. The phonons were calculated directly at none of the wavevectors that would double the primitive cell, so an instability there could be missed.", "The remaining notes are on the crystal's structure and ground state.", "Learned potentials relaxed some other structures of this formula and put them higher, and DFT didn't calculate them, so one may still be lower."]}, "run_times": {"this_property": ["r²SCAN single point, 2 runs (5 atoms): 6 s (108 k-points) and 16 s (1,024 k-points) on 4 vCPUs (Intel Xeon).", "r²SCAN relaxation (5 atoms, 500 k-points, 2 steps): 24 s on 4 vCPUs (Intel Xeon Platinum 8124M).", "r²SCAN DFPT electron–phonon coupling with its ground state, Boltzmann resistivity and Eliashberg equations (5 atoms, 6×6×6 k-mesh, 3×3×3 q-mesh, 18×18×18 fine k- and q-mesh): 3.7 min on 60 vCPUs (AMD EPYC).", "Together these used 3.7 vCPU-hours."]}}